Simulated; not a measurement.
{"formula": "V4N3", "space_group": "I4/mmm", "property": "magnetocrystalline anisotropy and orbital moments", "method": {"name": "r²SCAN with spin–orbit coupling, by second variation with a local stand-in for r²SCAN's exchange–correlation kernel in the spins' response", "program": "dft", "known_error": "On 20 ferromagnetic metals in our tests, given their measured structures and orders, it had the measured easy direction for 15 and the anisotropy constant within a factor of two for 10, but another order can reverse its sign."}, "notes": ["Orbital moments are means over a site's atoms, within atomic spheres, in second variation, and positive where parallel to the atom's spin.", "The finest k-mesh has 3,072 points, with 82 empty bands and a smearing of 0.1 eV.", "The anisotropy is for 0 K, and includes the dipolar energy. We haven't tested the orbital moments against measurements.", "The remaining notes are on the crystal's structure and ground state.", "r²SCAN can give a metal moments that are too large, or that the real one lacks, and can choose the wrong order."], "caution": "Some of these results are doubtful; see the notes after them.", "values": {"anisotropy_constant_MJ_per_m3": 0.0046, "anisotropy_energy_meV_per_magnetic_atom": 0.0009, "easy_axis": "[110]", "hard_axis": "[1 −1 0]", "direction_is_clear_of_the_k_point_error": false, "orbital_moments_μB": {"spins along [110]": {"V2": -0.011}, "spins along c": {"V2": -0.013}}}, "structure": {"cell": {"a": 4.077, "c": 7.975}, "sites": [["V", "4c", 0, 0.5, 0], ["V", "4e", 0, 0, 0.2549], ["N", "2a", 0, 0, 0], ["N", "4d", 0, 0.5, 0.25]], "relaxed_in": "r²SCAN", "starting_structure": "a calculated one from the Materials Project"}, "ground_state": {"method": "r²SCAN", "program": "dft", "energy_above_hull_meV_per_atom": 93, "magnetic_order": "antiferromagnetic"}, "notes_on_the_results": {"notes": ["In the calculated order, spins are opposed in half of the V2–V2 pairs at 2.88 Å and in all at 3.91 Å. An element's sites are numbered as they come in the structure. The real crystal's pattern can be another.", "Spin–orbit coupling is added to the collinear state by second variation. In r²SCAN the spin moments within atomic spheres are V2 ±0.80 μB.", "The easiest direction comes out as [110]. Spins along c cost 0.0009 meV per magnetic atom more, and along [1 −1 0], the hardest, 0.0017. The barrier between the first two is K = 0.0046 MJ/m³, to within about 0.0240 from the k-points and their smearing. K is too near its error, so which direction is easier isn't settled. The order has less symmetry than the crystal, and this is for the domain whose spins are reversed by the shortest step along [1 −1 1] and kept by that along [111].", "In meV per magnetic atom, the energy along c less that along [110] is made of +0.0053 from spin–orbit coupling in second variation and −0.0044 from the dipolar fields of every atom's moment (without a sample's shape). Half the change in each element's spin–orbit energy is V +0.0051, N +0.0005. That splits what two elements cause together equally between them, and would add up to the first part if second order were exact.", "The DFT code's own check of how the spins respond is poor here, so second variation may be far off a self-consistent result.", "The remaining notes are on the crystal's structure and ground state.", "Learned potentials relaxed some other structures of this formula and put them higher, and DFT didn't calculate them, so one may still be lower."]}, "run_times": {"this_property": ["r²SCAN single point with force-theorem magnetic anisotropy, stopped by an error, 4 runs (14 atoms, 384 k-points, spin-polarised): from 58 s to 3.1 min (3,072-point k-mesh for the non-self-consistent bands) on 16 vCPUs (AMD EPYC), summing to 8.3 min.", "r²SCAN single point with force-theorem magnetic anisotropy, 2 runs (14 atoms, 384 k-points, spin-polarised): 88 s and 2.6 min (3,072-point k-mesh for the non-self-consistent bands) on 16 vCPUs (AMD EPYC).", "pymatgen, Ewald sums of magnetic dipoles: 1 s on 4 vCPUs (AMD EPYC).", "Together these used 3.3 vCPU-hours."]}}